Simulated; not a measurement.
{"formula": "MnPd3Zn2", "space_group": "Cmmm", "property": "electric field gradients and quadrupole couplings", "method": {"name": "r²SCAN", "program": "our DFT code", "known_error": "In our tests on 74 crystals, none a known magnet or with a U, 83 quadrupole couplings lay typically 10% from the measured ones, but small ones can be far off, and in four salts with nearly degenerate d orbitals Fe's Mössbauer splittings were mostly 1.6 to 3 times too large."}, "notes": ["The gradients are for atoms at rest. Vzz is the tensor's principal value of largest size. A coupling is the size of eQVzz/h, for the isotope's tabulated quadrupole moment Q (Stone, IAEA, INDC(NDS)-0833, 2021). A site's number counts its element's sites in the structure's order.", "The gradients are those of the magnetic state, whose order, uneven filling of the orbitals or slight distortion can give a site a gradient or an asymmetry that the structure's symmetry forbids. Where it makes a site's atoms differ, the largest is given. An NQR line leaves out the hyperfine field of that order, which would split it.", "The remaining notes are on the crystal's structure and ground state.", "r²SCAN can give a metal moments that are too large, or that the real one lacks, and can choose the wrong order."], "caution": "Some of these results are doubtful; see the notes after them.", "values": {"sites": {"Mn": {"Vzz_1e21_V_per_m2": -1.71, "asymmetry": 0.01, "Vzz_axis": "along c", "isotope": "55Mn", "quadrupole_coupling_size_MHz": 13.7, "highest_NQR_line_MHz": 4.1}, "Pd1": {"Vzz_1e21_V_per_m2": 4.82, "asymmetry": 0.06, "isotope": "105Pd", "quadrupole_coupling_size_MHz": 77.0, "highest_NQR_line_MHz": 23.1}, "Pd2": {"Vzz_1e21_V_per_m2": 4.67, "asymmetry": 0.04, "isotope": "105Pd", "quadrupole_coupling_size_MHz": 74.5, "highest_NQR_line_MHz": 22.3}, "Zn1": {"Vzz_1e21_V_per_m2": -1.24, "asymmetry": 0.02, "isotope": "67Zn", "quadrupole_coupling_size_MHz": 3.66, "highest_NQR_line_MHz": 1.1}, "Zn2": {"Vzz_1e21_V_per_m2": -1.39, "asymmetry": 0.21, "isotope": "67Zn", "quadrupole_coupling_size_MHz": 4.11, "highest_NQR_line_MHz": 1.22}, "Zn3": {"Vzz_1e21_V_per_m2": -2.08, "asymmetry": 0.04, "isotope": "67Zn", "quadrupole_coupling_size_MHz": 6.14, "highest_NQR_line_MHz": 1.84}}}, "structure": {"cell": {"a": 4.08, "b": 12.228, "c": 6.84}, "sites": [["Mn", "4i", 0, 0.1679, 0], ["Pd", "4k", 0, 0, 0.2548], ["Pd", "8n", 0, 0.3344, 0.2571], ["Zn", "2b", 0.5, 0, 0], ["Zn", "2c", 0.5, 0, 0.5], ["Zn", "4j", 0, 0.1674, 0.5]], "relaxed_in": "r²SCAN", "starting_structure": "a calculated one from the Alexandria database"}, "ground_state": {"method": "r²SCAN", "program": "our DFT code", "energy_above_hull_meV_per_atom": 6, "magnetic_order": "antiferromagnetic"}, "notes_on_the_results": {"notes": ["By Löwdin's projections, Mn's d orbitals hold 5.45 electrons, and dxy + dx²−y² − (dxz + dyz)/2 − dz² is −0.02, with z along the axis of Vzz. These counts move charge from anions to cations, so they compare only between sites with like neighbours, and to about 0.03 electron. A positive imbalance makes Vzz more positive, but uneven p orbitals, which aren't counted, often outweigh it.", "The gradient at Pd1 and Pd2 is what is left of large parts that cancel. In our repeats of gradients over 0.3 × 10²¹ V/m² that passed our other checks, our DFT code's and VASP's sizes differed by over a quarter at 3 of 36 sites of Pd and 12 of 55 of Pt.", "At Pd1, Pd2, Zn1, Zn2 and Zn3, a coarser mesh of k-points may change the gradient by up to a quarter, or by 0.04 × 10²¹ V/m² where it is small."]}, "run_times": {"this_property": ["Our DFT code, r²SCAN single point with electric field gradients, 2 runs (24 atoms, spin-polarised): 57 s (270 k-points) and 85 s (560 k-points) on 16 vCPUs (AMD EPYC).", "Our DFT code, r²SCAN single point (24 atoms, 270 k-points, spin-polarised): 69 s on 16 vCPUs (AMD EPYC).", "Together these used 56 vCPU-minutes."]}}